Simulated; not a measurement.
{"formula": "ScMg", "space_group": "Pm-3m", "property": "surface energy and work function", "of": {"face": "(1 0 0)", "terminations": ["Mg, with Sc at 1.81 Å beneath it as cut", "Sc, with Mg at 1.81 Å beneath it as cut"]}, "method": {"name": "r²SCAN on a slab", "program": "dft", "known_error": "In our r²SCAN tests on four faces of Fe and Ni, work functions were 0.25 to 1.0 eV too low, and Fe's mean surface energy matched measurement; other magnets' are untested."}, "notes": ["The slab was started in the crystal's magnetic order, and no other was tried at the face.", "The surface stress is rough: in our test on one face of a metal, it went from 0.8 to 1.9 N/m with the mesh and the thickness.", "The cut breaks 31.2 Sc–Mg (3.12 Å), 7.8 Mg–Mg (3.63 Å) and 7.8 Sc–Sc (3.63 Å) bonds per nm², for the two new faces together.", "The slab's two sides differ, so its energy and stress are their means, and any pair of numbers is in the order of the terminations.", "The slab is bare and stoichiometric. A learned potential (PET-OMat) chose its cut and starting positions, from which r²SCAN relaxed it, with its middle held. A reconstruction may have been missed, and no other thickness was tried."], "caution": "The crystal's structure or ground state is in some doubt; see the notes after the results.", "structure": {"cell": {"a": 3.598}, "sites": [["Sc", "1a", 0, 0, 0], ["Mg", "1b", 0.5, 0.5, 0.5]], "relaxed_in": "r²SCAN", "starting_structure": "a calculated one from the Materials Project", "slab": {"atoms": 8, "thickness_A": 14.5, "surface_cell": {"a": 3.58, "b": 3.58, "gamma": 90.0}}}, "values": {"mean_surface_energy_J_per_m2": 1.12, "work_function_eV": [3.48, 3.12], "mean_tensile_surface_stress_averaged_over_directions_N_per_m": 1.5, "outer_atoms_move_out_from_slab_middle_A": [{"Mg": 0.08}, {"Sc": -0.14}]}, "ground_state": {"method": "r²SCAN", "program": "dft", "energy_above_hull_meV_per_atom": 0, "magnetic_order": "antiferromagnetic", "kind_of_order_is_decided_in_this_method": false}, "notes_on_the_results": {"notes": ["The remaining notes are on the crystal's structure and ground state.", "The magnetic order is undecided, since the lowest states are too close to rank with confidence. DFT often gives a metal weak moments that the real one lacks, so this one's may not be real.", "In its magnetic order, a distortion strains the crystal by up to 0.8%, which is averaged out in the structure that is given."]}, "run_times": {"this_property": ["The learned potential PET-OMat, first guess at the structure, which DFT may not use (4 atoms): 11 s on 4 vCPUs (AMD EPYC).", "The learned potential PET-OMat, screening and relaxations of candidate slabs, 3 runs (at most 96 atoms): from 20 s (1 face) to 38 s (7 faces) on 16 vCPUs (AMD EPYC), summing to 83 s.", "r²SCAN relaxation in a fixed cell (8 atoms, 121 k-points, spin-polarised, cell with vacuum, 3 steps): 25 s on 4 vCPUs (AMD EPYC 9R45).", "r²SCAN relaxation in a fixed cell, 4 runs (20 atoms, 40 k-points, spin-polarised, cell with vacuum): from 30 s (3 steps) to 1.8 min (4 steps) on 16 vCPUs, summing to 4.7 min.", "r²SCAN single point, 4 runs (spin-polarised): from 29 s (4 atoms, 2,304 k-points) to 95 s (4 atoms, 2,464 k-points) on 4 vCPUs, summing to 3.3 min.", "r²SCAN single point (20 atoms, 88 k-points, spin-polarised, cell with vacuum): 4 s on one H100 GPU.", "r²SCAN single point, 3 runs (20 atoms, 77 k-points, spin-polarised, cell with vacuum): 1.7 to 3.6 min each on 16 vCPUs (AMD EPYC), summing to 7.6 min.", "Together these used 3.9 vCPU-hours and 4 s of an H100.", "These runs were for 5 cuts of its faces together."]}}